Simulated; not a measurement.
{"formula": "Mg3In", "space_group": "R-3m", "property": "plasma frequency and Fermi velocity", "method": {"name": "r²SCAN", "program": "The DFT code and BoltzTraP2 26.3.1", "known_error": "In our tests on 28 metals, its plasma frequencies missed the measured ones by 13% in the median and were mostly too high, most of all in the magnets Fe and FeSn, at 1.7 and 2.6 times the measured."}, "notes": ["BoltzTraP2 interpolated the bands from 3818 irreducible k-points. The sums over the Fermi surface are at 300 K, without spin–orbit coupling. The plasma frequency is Drude's, unscreened. All electrons are taken to have one mean free path λ, which isn't calculated. Correlations that make electrons heavier are left out."], "values": {"plasma_frequency_eV": 6.02, "rms_fermi_velocity_1e5_m_per_s": 9.17, "resistivity_times_mean_free_path_1e-16_ohm_m2": 13.0, "lowest_plasma_frequency_eV": 5.97, "highest_plasma_frequency_eV": 6.04, "resistivity_times_mean_free_path_along_best_axis_1e-16_ohm_m2": 12.9, "resistivity_times_mean_free_path_along_worst_axis_1e-16_ohm_m2": 13.2}, "structure": {"cell": {"a": 6.329, "c": 30.712}, "sites": [["Mg", "18h", 0.1667, 0.8333, 0.2083], ["Mg", "18h", 0.1665, 0.8335, 0.625], ["In", "6c", 0, 0, 0.1255], ["In", "6c", 0, 0, 0.2908]], "relaxed_in": "r²SCAN", "starting_structure": "a calculated one from the Materials Project"}, "ground_state": {"method": "r²SCAN", "program": "dft", "energy_above_hull_meV_per_atom": 0, "magnetic_order": "none"}, "notes_on_the_results": {"notes": ["The plasma frequency is 6.04 eV in the ab plane and 5.97 along c, with a root mean square of 6.02. On their own k-mesh, these sums have 0.37 states per eV and atom at the Fermi level.", "The resistivity times λ is 12.9 × 10⁻¹⁶ Ω m² in the ab plane and 13.2 along c, with a harmonic mean of 13.0."]}, "run_times": {"this_property": ["r²SCAN single point with band energies, 12 runs (16 atoms, 196 k-points): from 8 s (bands at 32 k-points) to 2.4 min (bands at 1,909 k-points) on 16 vCPUs (AMD EPYC), summing to 8.1 min.", "BoltzTraP2, band interpolation and Boltzmann transport, 5 runs (16 atoms, 9 bands): from 7 s (32 irreducible k-points) to 25 s (1,248 irreducible k-points) on 4 vCPUs (AMD EPYC), summing to 63 s.", "BoltzTraP2, band interpolation and Boltzmann transport (16 atoms, 9 bands, 3,818 irreducible k-points): 58 s on 32 vCPUs (Intel Xeon).", "Together these used 2.7 vCPU-hours."]}}